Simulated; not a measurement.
{"formula": "ZnGa2O4", "space_group": "Fd-3m", "property": "the gap and the moments in a hybrid functional", "method": {"name": "a hybrid functional, starting from the crystal as relaxed in r²SCAN", "program": "dft", "settings": {"hybrid": "r2SCAN0"}, "run_in": "r²SCAN0", "as_run": ["The DFT code calculated the crystal as relaxed in r²SCAN, with no atom moved, in r²SCAN0, which has 25% exact exchange at every range, with the rest of exchange and correlation from r²SCAN."], "in_general": "Bands and any moments are made self-consistent in the hybrid from the ground state's magnetic order, with atoms held and without spin–orbit coupling. The less a crystal screens, the more exact exchange it needs. In our tests against 125 nonmagnetic solids' measured gaps, HSE06 was mostly nearer where PBE0 gave under 5 eV, which averaged 0.5 too wide. PBE0 was nearer above. Beyond 6.5 eV both fell short. The DFT code gives the levels and the moments, and our own scripts find the band edges among them."}, "notes": ["The DFT code calculated the crystal as relaxed in r²SCAN, with no atom moved, in r²SCAN0, which has 25% exact exchange at every range, with the rest of exchange and correlation from r²SCAN."], "structure": {"origin_choice": 2, "cell": {"a": 8.328}, "sites": [["Zn", "8a", 0.125, 0.125, 0.125], ["Ga", "16d", 0.5, 0.5, 0.5], ["O", "32e", 0.2616, 0.2616, 0.2616]], "relaxed_in": "r²SCAN", "starting_structure": "a calculated one from the Materials Project"}, "values": {"band_gap_by_r²SCAN0_in_eV": 5.55}, "notes_on_the_results": {"notes": ["Band gap (r²SCAN0): 5.55 eV, indirect, from a point near k = (0.56, 0.56, 0) to Γ. The least direct gap is 5.74 eV, at Γ. r²SCAN's own gap is 3.24 eV, and its least direct gap is 3.42 eV. Here k is in the reciprocal axes of the conventional cell."]}, "run_times": {"this_calculation": ["r²SCAN0 single point with band energies (14 atoms, 4×4×4 k-mesh, bands at 1 k-point): 50 s on 16 vCPUs (AMD EPYC)."]}}